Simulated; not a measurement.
{"film": "ZrSi2", "face": "ZrSi₂(021)", "precursor": "ZrI4", "co_reactants": ["SiCl4", "H2"], "about": "A calculated cycle of thermal atomic layer deposition (ALD), in growth on one face of the film itself, so it says nothing of nucleation on another material. Its values are calculated, and use a measurement only where they say so. The precursor and the process may never have been tried, and volatility wasn't calculated. * marks an adsorbed species, (g) a gas and (s) a solid. Formulas show which atoms are joined, and no multiple bonds.", "caveat": "In rev-vdW-DF2's tests of this slab with Cl, CO and an adatom, a finer k-mesh than the energies' moved an energy of adsorption by up to 0.02 eV (1.3%), a wider cell (where the site was the same) by 0.03 eV (2.3%), and more held layers by 0.10 eV (7.1%), where the percentages are of those energies' mean size. By rev-vdW-DF2's static energies this ending would take up more Si even at the film's Si-poor limit, so a lone fragment here binds to a face that would probably be partly covered.", "series": ["Thermal ALD on ZrSi₂(021) with SiCl4 and then H2, in which the metal's precursor changes", "Thermal ALD on ZrSi₂(021) from ZrI4, in which the co-reactant changes", "Thermal ALD from ZrI4 and SiCl4 and then H2, in which the film or its face changes"], "conditions": "ZrI4 at 10 Pa for 2 s, then SiCl4 at 100 Pa for 10 s, then H2 at 100 Pa for 10 s, each followed by 5 s in vacuum.", "method": {"slab": "The slab was cut from the crystal at rev-vdW-DF2's lattice (a = 3.698, b = 14.789, c = 3.674 Å), and is 8.9 Å thick, with its lowest 56% of atoms held and Si outermost. In rev-vdW-DF2 it had the lowest surface energy, by only 2.8%, of 36 endings of 9 low-index faces that aren't polar, each in its smallest cell, at chemical potentials midway between those of the film's equilibria with its two neighbouring solids.", "dft": "Plane-wave PAW DFT in our DFT code. Each adsorbed fragment and each step was calculated alone on a slab about 11 to 14 Å wide. Learned potentials proposed poses and paths, and rev-vdW-DF2 gave the structures and the adsorbates' harmonic vibrations. r²SCAN+rVV10, optB88-vdW and RPBE are single points on those. optB88-vdW is close kin to rev-vdW-DF2, so their agreement shows little. RPBE has no dispersion, and can leave a molecule unbound on those structures, which acts as a false barrier to its landing, so its kinetics means little for bulky precursors.", "network": "The steps were listed by rule: the loss of each ligand, the scissions of small fragments, chosen transfers of H and of ligands, and the ways to volatile products. A step outside that list may be faster. A metal complex or silane that any of our cycles doses is taken only in the pose in which it lands, even where a step makes it on the face. Some have a form that is lower by 0.2 to about 2 eV, so such a step can be far too slow.", "rates": "Harmonic transition-state theory, on the adsorbates' own modes less a saddle's lowest, with those under 50 cm⁻¹ raised to that, and ideal gases with their full entropy. There's no tunnelling, and equivalent paths count once. Diffusion and a molecule's landing in its adsorbed state are assumed to have no barrier. An atom joins or leaves a solid, with no barrier, as a bare adatom. On a flat face a lone one usually lies well above the solid, so the last ligand may leave more easily at a real step or island. A metal atom can also do so with one of the face's O, as at a kink, and in a further run with one halogen. Either can give etching, which may or may not be real. Where DFT's layers of a compound film's own elements, or of Al or Zn, gather into islands, atoms also pass straight between those and the solids, which can speed etching as well as growth, though a step's values are a lone adatom's. Other atoms first have to leave theirs.", "simulation": "Our own mean-field rate equations, with 15 sites a nm² and nothing fitted to measurements, ran from the clean face for up to 100 cycles. Residues can go on building up for thousands, so even a growth that isn't marked as still changing may later fall, or stop. By-products never return, one with a metal, Si or B but no C or H leaves no faster than its vapour pressure in that functional allows (where it isn't also a reactant, and the calculated solids and 100 Pa of O2 can make it up; RPBE's is often many powers of ten above the others', and can give false etching), and the face keeps its structure. In a cycle, residues stay on top and block the face, and a solid that their chemical potentials favour is only noted. The precursor was also run by itself, on the steps that all its cycles on this face share, and once more with its metal's carbides, nitrides, oxides and phosphides free to grow and one atomic layer of the film within reach. Any carbon of its own can also become graphite, with no barrier, in a third such run, and in no other. In those three its own O, and its N except on a nitride, are crowded as its other fragments are. No other solid has a surface of its own, so the model can miss the growth of an oxide that ends a real window. The cycles ended sooner only where they repeated exactly, or were very slow to integrate. Any others are marked as still changing if their deposit varied by over 5% plus 0.005 atoms a nm² in the last 30, unless they swing. A swing's mean can depend on the time steps. The metal and each calculated compound of the film's two elements can grow, with no barrier to nucleation or to mixing, though a bare metal atom reaches a compound only through its pure solid, and one atomic layer of the earlier film can react in each cycle, or in the whole of a reactant's run by itself. Many windows rest on that depth. Si or B that nothing takes up stays adsorbed, so its dose limits itself by assumption. Bare foreign adatoms that are under 1e-20 a site name no solid, unless the face also holds islands of them, or bare carbon chains.", "crowding": "A fragment's binding weakens as in DFT's layers of it, or of one with the same two or more atoms other than H, and steeply beyond the densest, which a small cell can make too sharp for a large ligand. Any other, and NH3, is raised by the layer's spreading pressure times its van der Waals footprint, and if it's volatile by at most its binding. Any attraction in DFT's layers is left out, unless single atoms gather into islands. A gas with a calculated vapour pressure counts as volatile above 1e-4 Pa, a sharp switch that can itself start or stop the growth. Only this cycle's own layers lend their curves, so another cycle on this face may crowd the same fragment differently. A molecule that may lie on top of the layer takes almost no room, so one that evaporates slowly can pile up past a layer. A metal complex's saddle is raised as its reactants are, and any other by the mean of its two sides. There are no hydrogen bonds between unlike species, so NH3 and H2O are hindered too much. In 5678 of our rev-vdW-DF2 calculations of a fragment or a saddle in a layer of another, made after this rule was chosen, the mean rise was 0.52 eV, and 0.80 eV by this rule, whose mean error was 0.50 eV (77% of the rises' mean size). 40% of those layers were of O, CO, Cl or F, and 75% on pure metals. A full layer can jam, since a step's products need their whole size in it, which can give a false lack of growth. Growth can be very sensitive to those sizes: making one residue 7% smaller cut one cycle's a hundredfold, and giving fragments that differ only in H their own sizes, in place of one, moved some onsets by over 200 K, in several functionals alike. The model also assumes that H crowds only H, that bare metal atoms crowd only each other, that a co-reactant's own O, N, halogen, Si, B, Al or Zn species crowd only each other (but for O beside a halide or oxide precursor), and that all the rest crowd each other. In DFT's layers those groups do crowd each other. The assumption stands in for a real layer's defects and for reactions on top of it, so the groups' amounts can add up to more than a real face holds. One further run has a single group."}, "checks_against_measurements": ["This model missed our pass mark against published processes (70% of each outcome right, and temperatures within 50 K, better than guessing their median and 75% in order). So did an earlier version, whose cases guided its changes. It ran at its own doses, on flat faces, and is fitted to no case, but wasn't built blind to any. Growth counted, self-limited or not, at any temperature that the paper tried, unless one foreign solid stayed favoured. The figures are rev-vdW-DF2's. Its new cases are too few for a pass. Of 6 processes that grew the metal, it grew it in 3, but all of those are just old cases with one more dose. In 6 that grew an oxide or a nitride, it grew no metal, but nothing else either. For 7 precursors, its temperatures of decomposition were a mean 219 K from the published ones (42% of the absolute temperature; +162 K with its sign), or 120 K (23%; +40 K) if their carbon can become graphite, against 85 K for guessing their median. Many of the published ones are only upper bounds, and one is disputed. On the old cases, which are no test of the changes, it grew the metal in 19 of the 24 that did (RPBE in 4, and rev-vdW-DF2 in 2 if every adsorbate crowds every other), and wrongly in 3 of the 11 that didn't. It was off by 78 K (16%; +58 K) in 18 lowest reported temperatures of growth, against 47 K for guessing, and by 267 K (50%; +255 K) in 8 of decomposition, or 126 K (24%; +37 K) with graphite, against 86 K. Temperatures outside 50 to 650 °C count as those ends, and without graphite 9 of the 15 precursors didn't decompose below 650 °C. Most of the processes that grew the metal burn the ligands of Ru, Rh or Ir, and none confirms the model's growth from a chloride, or of a silicide or an aluminide.", "The model also missed our pass mark on published processes for Co, Cu, Ni, Pt, W and four nitrides, with no silicide or aluminide among them. They were listed beforehand, but the model was then changed after runs on closely related cycles, and a few weren't calculated. In rev-vdW-DF2 it grew the metal in 13 of 15 that did (7 if every adsorbate crowds every other, and 4 in RPBE), though two of those were only a Cu precursor's own decomposition. The count stayed at 13 until more of nitrogen's steps were added, which made it 14, but that came after these results had been seen, so the gain is no test. It grew the metal in just 2 of 12 more that had been set aside as poorer tests. It grew a conducting nitride in 2 of 10 that did, and only from 450 °C. Of 28 that gave an oxide, another nitride or nothing, it wrongly grew the conductor in 11 (4 with that crowding), and nothing in 14. With O₂ or O₃ as the only co-reactant, all 12 processes of Co, Cu, Ni and W really gave oxides, but it gave the metal in 7. It was off by a mean 122 K (23% of the absolute temperature; +89 K with its sign) in 11 lowest reported temperatures of growth, most of all on the nitrides, against 79 K for guessing their median. In 11 temperatures of decomposition, many only bounds and none on Cu or Ni, it was off by 264 K (51%; +264 K), or 135 K (26%; +84 K) with graphite, against 66 K. Those figures count as 650 °C the 2 that didn't grow below that, and the 7 that didn't decompose (1 with graphite).", "Against the tabulated enthalpies of 26 whole reactions of 12 precursors (halides, carbonyls and RuO₄), for each molecule of precursor, the mean absolute error was 1.57 eV (47% of the mean size) in rev-vdW-DF2, 1.59 (47%) in r²SCAN+rVV10, 1.94 (57%) in optB88-vdW and 1.76 (52%) in RPBE. Every one was too far uphill in every method, so the methods' spread doesn't show this error. VASP repeated three of them in all but RPBE, and was a further 0.05 to 0.36 eV uphill (2% to 13% of the error). In rev-vdW-DF2, 93 differences between them of over 0.3 eV (5.1 on average) were 15% off, and 95% had the right sign. So rev-vdW-DF2 missed our pass mark (0.5 eV and 15%). For 3 that burn two precursors' ligands, the mean absolute error was 5.53 eV (8.9% of the mean size) in rev-vdW-DF2, 4.46 (7.1%) in r²SCAN+rVV10, 5.67 (9.1%) in optB88-vdW and 4.88 (7.8%) in RPBE. So rev-vdW-DF2 missed our pass mark (the same).", "Against 15 barriers of small molecules on Ru, Rh, Ir and NiAl, derived from measurements (three are those of functionals that match molecular beams, one of them RPBE), the mean absolute error was 0.41 eV (46% of the mean size) in rev-vdW-DF2, 0.50 (55%) in r²SCAN+rVV10, 0.35 (39%) in optB88-vdW and 0.16 (18%) in RPBE. On average rev-vdW-DF2 put the 7 from the gas 0.56 eV (77%) too low, the 5 splittings on the surface 0.29 eV (31%) too low and the 3 recombinations 0.28 eV (22%) too high. In rev-vdW-DF2, 29 differences between them of over 0.2 eV (0.87 on average) were 58% off, and 86% had the right sign. So rev-vdW-DF2 missed our pass mark (0.2 eV and 25%, with differences under 50% off and 85% right in sign). RPBE met it. Trends between faces are barely tested. No measured case had a halogen, a precursor or a large ligand, or was on Mo or a silicide.", "Against 9 binding energies of H, O and small molecules on Ru, Rh and Ir, derived from measurements, the mean absolute error was 0.33 eV (29% of the mean size) in rev-vdW-DF2, 0.49 (43%) in r²SCAN+rVV10, 0.33 (29%) in optB88-vdW and 0.29 (25%) in RPBE. In rev-vdW-DF2, all of them were too strong. RPBE's error is mostly that of NH₃ and two alkanes, which it binds too weakly or not at all. In rev-vdW-DF2, 7 differences between them of over 0.2 eV (0.61 on average) were 25% off, and 100% had the right sign. So rev-vdW-DF2 missed our pass mark (0.2 eV and 25%, with differences under 50% off and 85% right in sign). Trends between faces are barely tested. No measured case had a halogen, a precursor or a large ligand, or was on Mo or a compound."], "this_network": {"fragments": 48, "steps": {"with a saddle": 55, "with no saddle on their lowest proposed path": 3, "with an estimated top": 9, "dropped, since a fragment of theirs falls apart by itself": 2}, "layers": 8}, "how_steps_are_given": "Each functional's list is the reaction energy and the barrier (electronic, in eV), and log10 of the rate constant per second at 200, 300 and 400 °C. All are for the bare face, and count from reactants that lie apart, so crowding changes them. A rate is the constant times each reactant's coverage, and a landing's is for one site at its dose's pressure. The bonds and the prefactor are rev-vdW-DF2's, and the prefactor goes with the electronic barrier at 300 °C. The lists of fastest steps rank only scissions, chosen transfers and desorption, and not additions or most other reverse steps, which may be faster.", "cycle": {"simulation": "rev-vdW-DF2's at 575 °C", "outcome": "self-limited growth; a dose converts or removes nearly all of the main solid within reach, so the amounts may depend on that assumed depth", "its last cycle's balance for each Zr atom, to two figures, without traces but with side reactions, which an endless supply of gas can make huge": "10 ZrI4(g) + 9.2 SiCl4(g) + 5.9 H2(g) → 0.57 ZrSi2(s) + 0.42 ZrSi(s) + 9.2 ZrCl4(g) + 0.06 ZrI3(g) + 0.046 SiCl2(g) + 7.6 SiI2(g) + 2.3 I2(g) + 12 HI(g) + 9.2 I(g)", "route": "One closed route along that cycle's net flows, for one unit of ZrSi2. Others run beside it, so its net reaction needn't be the balance.", "net": {"reaction": "3 ZrI4(g) + 2 SiCl4(g) + 6 H2(g) → ZrSi2(s) + 2 ZrCl4(g) + 12 HI(g)", "electronic energy, and free energy at 200, 300 and 400 °C with each gas at 1 bar, in eV": {"rev-vdW-DF2": [8.09, 5.42, 4.94, 4.47], "r²SCAN+rVV10": [8.98, 6.31, 5.83, 5.36], "optB88-vdW": [8.83, 6.17, 5.69, 5.21], "RPBE": [7.8, 5.14, 4.66, 4.18]}, "agreement": "The functionals agree on the sign at 300 °C, where they differ by up to 1.17 eV, or 22% of its mean size."}, "doses": [{"dose": "ZrI4", "sum": "3 ZrSi2(s) + 3 ZrI4(g) → 6 ZrSi(s) + 12 I*", "steps": [{"step": "ZrI4(g) → ZrI4*", "times": "3", "rev-vdW-DF2": [-2.29, 0.0, 3.5, 3.5, 3.4], "r²SCAN+rVV10": [-2.35, 0.0, 3.5, 3.5, 3.4], "optB88-vdW": [-2.26, 0.0, 3.5, 3.5, 3.4], "RPBE": [-0.61, 0.0, 3.5, 3.5, 3.2]}, {"step": "ZrI4* → ZrI3* + I*", "times": "3", "rev-vdW-DF2": [-0.94, 0.1, 11.3, 11.4, 11.6], "r²SCAN+rVV10": [-0.93, 0.06, 11.7, 11.8, 11.9], "optB88-vdW": [-0.8, 0.1, 11.3, 11.5, 11.6], "RPBE": [-0.63, 0.35, 8.6, 9.2, 9.7], "bonds_at_the_saddle": "Zr–I 3.40 Å", "log10_prefactor": 12.3}, {"step": "ZrI3* → ZrI2* + I*", "times": "3", "rev-vdW-DF2": [-0.17, 0.43, 7.9, 8.7, 9.2], "r²SCAN+rVV10": [-0.26, 0.5, 7.1, 8.0, 8.7], "optB88-vdW": [-0.13, 0.46, 7.6, 8.4, 9.0], "RPBE": [-0.24, 0.46, 7.6, 8.4, 9.0], "bonds_at_the_saddle": "Zr–I 3.53 Å", "log10_prefactor": 12.4}, {"step": "ZrI2* → ZrI* + I*", "times": "3", "rev-vdW-DF2": [0.07, 0.6, 6.0, 7.1, 7.9], "r²SCAN+rVV10": [-0.02, 0.66, 5.4, 6.6, 7.5], "optB88-vdW": [0.06, 0.58, 6.2, 7.3, 8.0], "RPBE": [-0.11, 0.52, 6.9, 7.9, 8.5], "bonds_at_the_saddle": "Zr–I 3.19 Å", "log10_prefactor": 12.4}, {"step": "ZrI* → Zr* + I*", "times": "3", "rev-vdW-DF2": [0.43, 1.06, 1.1, 3.0, 4.4], "r²SCAN+rVV10": [0.44, 1.22, -0.7, 1.6, 3.2], "optB88-vdW": [0.52, 1.14, 0.2, 2.3, 3.8], "RPBE": [0.68, 1.35, -2.1, 0.5, 2.2], "bonds_at_the_saddle": "Zr–I 4.31 Å", "log10_prefactor": 12.4}, {"step": "Zr* → Zr(s)", "times": "3", "reaction_energy_eV": {"rev-vdW-DF2": 0.42, "r²SCAN+rVV10": 0.54, "optB88-vdW": 0.37, "RPBE": 0.44}}, {"step": "ZrSi2(s) → ZrSi(s) + Si*", "times": "6", "reaction_energy_eV": {"rev-vdW-DF2": -0.1, "r²SCAN+rVV10": -0.19, "optB88-vdW": -0.13, "RPBE": -0.17}}, {"step": "1/2 Zr(s) + Si* → 1/2 ZrSi2(s)", "times": "6", "reaction_energy_eV": {"rev-vdW-DF2": -0.78, "r²SCAN+rVV10": -0.8, "optB88-vdW": -0.73, "RPBE": -0.72}}]}, {"dose": "SiCl4", "sum": "6 ZrSi(s) + 2 SiCl4(g) → 4 ZrSi2(s) + 2 ZrCl4(g)", "steps": [{"step": "SiCl4(g) → SiCl4*", "times": "2", "rev-vdW-DF2": [-0.36, 0.0, 4.8, 4.8, 4.7], "r²SCAN+rVV10": [-0.38, 0.0, 4.8, 4.8, 4.7], "optB88-vdW": [-0.47, 0.0, 4.8, 4.8, 4.7], "RPBE": [0.21, 0.21, -0.8, -0.1, 0.4]}, {"step": "SiCl4* → SiCl3* + Cl*", "times": "2", "note": "Its top is the highest of several saddles.", "rev-vdW-DF2": [-1.69, 0.3, 9.2, 9.7, 10.1], "r²SCAN+rVV10": [-1.77, 0.36, 8.5, 9.2, 9.6], "optB88-vdW": [-1.61, 0.33, 8.9, 9.5, 9.9], "RPBE": [-1.07, 0.73, 4.6, 5.9, 6.9], "bonds_at_the_saddle": "Si–Cl 2.12 Å", "log10_prefactor": 12.3}, {"step": "SiCl3* → SiCl2* + Cl*", "times": "2", "rev-vdW-DF2": [-0.67, 0.3, 9.2, 9.7, 10.1], "r²SCAN+rVV10": [-0.72, 0.5, 7.1, 8.0, 8.6], "optB88-vdW": [-0.58, 0.37, 8.4, 9.1, 9.6], "RPBE": [-0.63, 0.5, 7.1, 8.0, 8.6], "bonds_at_the_saddle": "Cl–Si 2.75 Å", "log10_prefactor": 12.4}, {"step": "SiCl2* → SiCl* + Cl*", "times": "2", "rev-vdW-DF2": [-0.87, 0.21, 10.0, 10.4, 10.7], "r²SCAN+rVV10": [-0.89, 0.34, 8.7, 9.3, 9.8], "optB88-vdW": [-0.77, 0.26, 9.5, 10.0, 10.3], "RPBE": [-0.78, 0.3, 9.1, 9.6, 10.0], "bonds_at_the_saddle": "Si–Cl 2.30 Å", "log10_prefactor": 12.3}, {"step": "SiCl* → Cl* + Si*", "times": "2", "rev-vdW-DF2": [-0.39, 0.64, 5.8, 7.0, 7.8], "r²SCAN+rVV10": [-0.43, 0.83, 3.8, 5.3, 6.4], "optB88-vdW": [-0.43, 0.59, 6.3, 7.4, 8.2], "RPBE": [-0.15, 0.93, 2.7, 4.4, 5.6], "bonds_at_the_saddle": "Si–Cl 2.58 Å", "log10_prefactor": 12.6}, {"step": "ZrSi(s) + Si* → ZrSi2(s)", "times": "6", "reaction_energy_eV": {"rev-vdW-DF2": 0.1, "r²SCAN+rVV10": 0.19, "optB88-vdW": 0.13, "RPBE": 0.17}}, {"step": "1/2 ZrSi2(s) → 1/2 Zr(s) + Si*", "times": "4", "reaction_energy_eV": {"rev-vdW-DF2": 0.78, "r²SCAN+rVV10": 0.8, "optB88-vdW": 0.73, "RPBE": 0.72}}, {"step": "Zr(s) → Zr*", "times": "2", "reaction_energy_eV": {"rev-vdW-DF2": -0.42, "r²SCAN+rVV10": -0.54, "optB88-vdW": -0.37, "RPBE": -0.44}}, {"step": "Zr* + Cl* → ZrCl*", "times": "2", "rev-vdW-DF2": [-0.65, 0.68, 5.7, 6.9, 7.8], "r²SCAN+rVV10": [-0.66, 0.84, 4.0, 5.5, 6.6], "optB88-vdW": [-0.72, 0.65, 5.9, 7.2, 8.0], "RPBE": [-0.89, 0.75, 4.9, 6.3, 7.3], "bonds_at_the_saddle": "Zr–Cl 3.28 Å", "log10_prefactor": 12.9}, {"step": "ZrCl* + Cl* → ZrCl2*", "times": "2", "rev-vdW-DF2": [-0.06, 0.8, 4.3, 5.8, 6.8], "r²SCAN+rVV10": [-0.02, 0.86, 3.7, 5.2, 6.4], "optB88-vdW": [-0.09, 0.76, 4.8, 6.1, 7.2], "RPBE": [-0.01, 0.59, 6.5, 7.6, 8.4], "bonds_at_the_saddle": "Zr–Cl 3.57 Å", "log10_prefactor": 12.8}, {"step": "ZrCl2* + Cl* → ZrCl3*", "times": "2", "rev-vdW-DF2": [0.0, 0.9, 3.4, 5.0, 6.2], "r²SCAN+rVV10": [0.05, 1.07, 1.5, 3.5, 4.9], "optB88-vdW": [-0.07, 0.87, 3.6, 5.2, 6.4], "RPBE": [0.04, 0.98, 2.5, 4.3, 5.6], "bonds_at_the_saddle": "Zr–Cl 3.36 Å", "log10_prefactor": 12.9}, {"step": "ZrCl3* + Cl* → ZrCl4*", "times": "2", "rev-vdW-DF2": [0.67, 0.88, 3.5, 5.2, 6.3], "r²SCAN+rVV10": [0.8, 0.85, 3.9, 5.5, 6.6], "optB88-vdW": [0.62, 0.77, 4.7, 6.1, 7.1], "RPBE": [0.74, 0.74, 4.6, 6.1, 7.1], "bonds_at_the_saddle": "Zr–Cl 3.19 Å", "log10_prefactor": 12.9}, {"step": "ZrCl4* → ZrCl4(g)", "times": "2", "rev-vdW-DF2": [1.64, 1.64, 0.9, 3.8, 5.8], "r²SCAN+rVV10": [1.64, 1.64, 1.0, 3.8, 5.8], "optB88-vdW": [1.61, 1.61, 1.2, 4.0, 6.0], "RPBE": [-0.02, 0.0, 13.0, 13.1, 13.1], "log10_prefactor": 18.2}]}, {"dose": "H2", "sum": "6 H2(g) + 12 I* → 12 HI(g)", "steps": [{"step": "H2(g) → H2*", "times": "6", "rev-vdW-DF2": [-0.14, 0.0, 4.8, 4.7, 4.7], "r²SCAN+rVV10": [-0.17, 0.0, 5.1, 5.0, 4.9], "optB88-vdW": [-0.11, 0.0, 4.4, 4.4, 4.5], "RPBE": [0.06, 0.06, 2.6, 2.9, 3.2]}, {"step": "H2* → 2 H*", "times": "6", "rev-vdW-DF2": [-0.97, 0.32, 10.5, 10.9, 11.2], "r²SCAN+rVV10": [-1.15, 0.31, 10.7, 11.1, 11.3], "optB88-vdW": [-0.96, 0.37, 10.1, 10.5, 10.9], "RPBE": [-0.93, 0.36, 10.1, 10.6, 10.9], "bonds_at_the_saddle": "H–H 1.20 Å", "log10_prefactor": 13.8}, {"step": "H* + I* → HI*", "times": "12", "rev-vdW-DF2": [1.96, 2.11, -8.4, -4.6, -1.8], "r²SCAN+rVV10": [2.2, 2.35, -11.0, -6.7, -3.7], "optB88-vdW": [1.93, 2.1, -8.4, -4.5, -1.8], "RPBE": [1.84, 2.05, -7.8, -4.0, -1.4], "bonds_at_the_saddle": "I–H 1.71 Å", "log10_prefactor": 14.0}, {"step": "HI* → HI(g)", "times": "12", "rev-vdW-DF2": [0.49, 0.49, 10.2, 11.0, 11.5], "r²SCAN+rVV10": [0.47, 0.47, 10.3, 11.1, 11.6], "optB88-vdW": [0.5, 0.5, 10.0, 10.8, 11.4], "RPBE": [-0.02, 0.0, 13.0, 13.1, 13.1], "log10_prefactor": 15.2}]}]}, "competing_reactions": {"fastest_steps_of_each_reactant_and_ligand": {"ZrI4*": [{"step": "ZrI4* → ZrI3* + I*", "values": "as above"}, {"step": "ZrI4* + Si* → ZrI3* + SiI*", "rev-vdW-DF2": [-0.4, 0.36, 8.3, 9.0, 9.4], "r²SCAN+rVV10": [-0.34, 0.51, 6.8, 7.7, 8.4], "optB88-vdW": [-0.24, 0.34, 8.6, 9.2, 9.6], "RPBE": [-0.36, 0.71, 4.6, 5.9, 6.9], "bonds_at_the_saddle": "Zr–I 2.96 Å, I–Si 3.79 Å", "log10_prefactor": 12.2}, {"step": "ZrI4* + SiCl3* → ZrI3* + SiCl3I*", "note": "Its top isn't a converged saddle, but is held where a learned potential's was.", "rev-vdW-DF2": [0.85, 0.88, 3.0, 4.6, 5.7], "r²SCAN+rVV10": [1.08, 1.08, 1.6, 3.7, 5.2], "optB88-vdW": [0.94, 0.94, 2.6, 4.3, 5.5], "RPBE": [0.7, 1.31, -1.6, 0.8, 2.5], "log10_prefactor": 12.3}, {"step": "ZrI4* → ZrI4(g)", "rev-vdW-DF2": [2.29, 2.29, -6.0, -2.0, 0.9], "r²SCAN+rVV10": [2.35, 2.35, -6.6, -2.5, 0.4], "optB88-vdW": [2.26, 2.26, -5.7, -1.7, 1.1], "RPBE": [0.61, 0.61, 11.8, 12.8, 13.1], "log10_prefactor": 18.2}], "SiCl4*": [{"step": "SiCl4* → SiCl4(g)", "rev-vdW-DF2": [0.36, 0.36, 12.4, 12.9, 13.1], "r²SCAN+rVV10": [0.38, 0.38, 12.3, 12.8, 13.1], "optB88-vdW": [0.47, 0.47, 11.2, 11.9, 12.4], "RPBE": [-0.21, 0.0, 13.0, 13.1, 13.1], "log10_prefactor": 16.1}, {"step": "SiCl4* → SiCl3* + Cl*", "values": "as above"}], "H2*": [{"step": "H2* → H2(g)", "rev-vdW-DF2": [0.14, 0.14, 13.0, 13.1, 13.1], "r²SCAN+rVV10": [0.17, 0.17, 13.0, 13.1, 13.1], "optB88-vdW": [0.11, 0.11, 13.0, 13.1, 13.1], "RPBE": [-0.06, 0.0, 13.0, 13.1, 13.1], "log10_prefactor": 14.3}, {"step": "H2* → 2 H*", "values": "as above"}, {"step": "H2* + I* → HI* + H*", "rev-vdW-DF2": [0.99, 1.41, -1.4, 1.0, 2.8], "r²SCAN+rVV10": [1.05, 1.47, -2.1, 0.5, 2.3], "optB88-vdW": [0.97, 1.42, -1.5, 0.9, 2.7], "RPBE": [0.91, 1.37, -0.9, 1.4, 3.1], "bonds_at_the_saddle": "H–H 0.99 Å, H–I 1.95 Å", "log10_prefactor": 13.5}]}, "the_precursor_alone": {"about": "One dose and purge of the precursor on the clean face at 400 °C, in rev-vdW-DF2's simulation.", "gases_given_off_less_taken_up_per_nm2": {"ZrI4(g)": -0.69}, "left_on_each_nm2": {"Si*": 4.3, "I*": 2.7}, "one_of_its_routes": "ZrSi2(s) + ZrI4(g) → 2 ZrSi(s) + 4 I*", "steps": [{"step": "ZrI4(g) → ZrI4*", "values": "as above"}, {"step": "ZrI4* → ZrI3* + I*", "values": "as above"}, {"step": "ZrI3* → ZrI2* + I*", "values": "as above"}, {"step": "ZrI2* → ZrI* + I*", "values": "as above"}, {"step": "ZrI* → Zr* + I*", "values": "as above"}, {"step": "Zr* → Zr(s)", "values": "as above"}, {"step": "ZrSi2(s) → ZrSi(s) + Si*", "times": "2", "values": "as above"}, {"step": "1/2 Zr(s) + Si* → 1/2 ZrSi2(s)", "times": "2", "values": "as above"}]}, "by_thermodynamics": {"about": "Each reactant's most favourable overall reaction by itself or with the film, whatever its rate, among the calculated solids and this network's gases, by rev-vdW-DF2's free energy at 300 °C.", "ZrI4": "none", "SiCl4": {"reaction": "ZrSi2(s) + SiCl4(g) → 3 Si(s) + ZrCl4(g)", "electronic energy, and free energy at 200, 300 and 400 °C with each gas at 1 bar, in eV": {"rev-vdW-DF2": [-0.61, -0.74, -0.77, -0.8], "r²SCAN+rVV10": [-0.61, -0.74, -0.77, -0.8], "optB88-vdW": [-0.98, -1.11, -1.14, -1.17], "RPBE": [-0.86, -0.99, -1.02, -1.05]}, "agreement": "The functionals agree on the sign at 300 °C, where they differ by up to 0.37 eV, or 40% of its mean size."}, "H2": "none"}, "decomposition_in_the_gas": {"method": "Single points in Gaussian bases in our DFT code, on PBE0-D3(BJ) structures, for the single steps that a search with the learned potential OrbMol-v2 found likeliest. Saddles have transition-state theory's rates, and bonds that break without one a ceiling, from rejoining at every collision. The rates are for 10 Pa of the vapour in 100 Pa of N2, and are forward ones alone, so less is lost where the products rejoin. Surfaces, chains and routes of several steps aren't counted, and can be far faster. Against 5 measured rates of silanes' and aluminium alkyls' eliminations at high pressure, the rates were off by a mean factor of 18.1 in ωB97M-V, 19.8 in PBE0-D3(BJ) and 86.0 in r²SCAN-D4. As free-energy barriers, in ωB97M-V, 8 differences between them of over 0.2 eV (0.68 on average) were 29% off, and 100% had the right sign. So ωB97M-V missed our pass mark (tenfold, with differences under 50% off and 85% right in sign). No transition metal's rate was checked, nor the slowing at low pressure. These rates aren't in the simulation.", "ZrI4": {"fastest_at_400_°C": "ZrI4 → ZrI3 + I", "log10 of a ceiling on the calculated channels' forward rate per second at 200, 300 and 400 °C": {"ωB97M-V": [-17.0, -11.7, -8.0], "PBE0-D3(BJ)": [-19.2, -13.4, -9.4], "r²SCAN-D4": [-19.3, -13.5, -9.5], "ωB97M(2)": [-19.6, -13.7, -9.7], "CCSD(T)": [-19.5, -13.6, -9.6]}}, "SiCl4": {"fastest_at_400_°C": "SiCl4 → SiCl3 + Cl", "log10 of a ceiling on the calculated channels' forward rate per second at 200, 300 and 400 °C": {"ωB97M-V": [-33.7, -25.2, -19.3], "PBE0-D3(BJ)": [-31.8, -23.6, -18.0], "r²SCAN-D4": [-31.6, -23.5, -17.9], "ωB97M(2)": [-33.3, -24.9, -19.1], "CCSD(T)": [-32.7, -24.4, -18.6]}}, "H2": {"fastest_at_400_°C": "H2 → 2 H", "log10 of a ceiling on the calculated channels' forward rate per second at 200, 300 and 400 °C": {"ωB97M-V": [-39.8, -31.6, -25.8], "PBE0-D3(BJ)": [-38.0, -30.1, -24.5], "r²SCAN-D4": [-39.4, -31.3, -25.6], "ωB97M(2)": [-39.8, -31.6, -25.8], "CCSD(T)": [-40.2, -31.9, -26.1]}}}}, "simulated_growth": {"about": "Simulated every 25 °C. Growth is the metal's atoms a nm² in the last cycle, and counts from 0.15. It's unlimited, as in chemical vapour deposition, if it's over 30 or if a dose of the precursor by itself still deposits over a quarter as much after 200 to 1,900 s of it, on the shared steps, which lack any traps or routes that this cycle's add. That deposit may then still be changing, by tenfold or more. What one reactant deposits otherwise is named at about that share, and etching is a net loss of the metal. Such rates assume an endless supply of gas. Self-limited growth needn't be saturated, since the cycle may clear the residues that stop a reactant by itself. A window is where growth is self-limited, the metal's share of the deposit is within 9 at.% of the film's, the precursor doesn't go on depositing with its residues, and no foreign solid is named. One is named only if it's favoured at the end of every dose (in unlimited growth, of the precursor's), among the elements and the incomplete set of compounds, nearly all binary, that were calculated. The face also has to hold over one atom a nm² of each of its foreign elements, even if only in whole ligands, so a solid may be favoured within a window too. Of several, the one that gains most for each of its atoms is named, though another may be more stable. All four functionals put every checked deposition from a halide, a carbonyl or RuO4 too far uphill, by about half of its enthalpy's mean size, so a lack of growth, or etching, may be false even where they agree.", "rev-vdW-DF2": {"outcomes": {"50 to 550 °C": "no growth of ZrSi2", "575 to 650 °C": "self-limited growth; a dose converts or removes nearly all of the main solid within reach, so the amounts may depend on that assumed depth"}, "°C": [100, 150, 200, 250, 300, 350, 400], "Zr in a cycle": [0, 0, 0, 0, 0, 0.023, 0.05], "Si in a cycle": [0, 0.0093, 0.01, 0, 0.0064, 0.045, 0.095], "Zr from the precursor alone": [0, 0, 0, 0, 0, 0, 0], "still_changing_in_the_last_cycle": "225 and 300 to 325 °C", "at_400_°C_where_the_cycles_give_no_growth": {"left_on_each_nm2": {"Si*": 6.6, "I*": 2.4}}}, "r²SCAN+rVV10": {"outcomes": {"50 to 525 °C": "no growth of ZrSi2", "550 to 650 °C": "self-limited growth, off the film's composition"}, "°C": [100, 150, 200, 250, 300, 350, 400], "Zr in a cycle": [0, 0, 0, 0, 0, 0.011, 0.031], "Si in a cycle": [0, 0, 0, 0.0054, 0, 0.011, 0.034], "Zr from the precursor alone": [0, 0, 0, 0.0066, 0.011, 0, 0], "at_400_°C_where_the_cycles_give_no_growth": {"left_on_each_nm2": {"Si*": 6.0, "I*": 2.9, "Cl*": 0.25, "SiI*": 0.091}, "most_limiting_step": "SiI* + H* → HI* + Si*, in the dose and purge of H2. Its barrier on the bare face is 1.79 eV. Made ten times faster both ways, it raises the growth a few cycles later from 0.031 to 0.099, the most of 14 tried that pile up no residue. Over the last 20 of 200 more cycles the mean growth is 0.064 with that haste, and 0.031 without."}}, "optB88-vdW": {"outcomes": {"50 to 550 °C": "no growth of ZrSi2", "575 to 600 °C": "no growth of ZrSi2; a dose converts or removes nearly all of the main solid within reach, so the amounts may depend on that assumed depth", "625 to 650 °C": "self-limited growth; a dose converts or removes nearly all of the main solid within reach, so the amounts may depend on that assumed depth"}, "°C": [100, 150, 200, 250, 300, 350, 400], "Zr in a cycle": [0, 0, 0, 0, 0, 0.013, 0.021], "Si in a cycle": [0.0055, 0.011, 0.0098, 0, 0, 0.025, 0.04], "Zr from the precursor alone": [0, 0, 0, 0.026, 0, 0, 0], "still_changing_in_the_last_cycle": "225 and 300 °C", "at_400_°C_where_the_cycles_give_no_growth": {"left_on_each_nm2": {"Si*": 6.6, "I*": 2.2}}}, "RPBE": {"outcomes": {"50 to 650 °C": "no growth of ZrSi2"}, "°C": [100, 150, 200, 250, 300, 350, 400], "Zr in a cycle": [0, 0, 0, 0, 0, 0.0079, 0.016], "Si in a cycle": [0, 0, 0, 0, 0, 0.0079, 0.015], "Zr from the precursor alone": [0, 0, 0, 0, 0, 0, 0], "still_changing_in_the_last_cycle": "425 to 475 and 650 °C", "at_400_°C_where_the_cycles_give_no_growth": {"left_on_each_nm2": {"Si*": 4.1, "I*": 1.1}, "most_limiting_step": "None was confirmed. Making I* → I(g) ten times faster both ways raises the growth a few cycles later from 0.015 to 0.053, the most of 8 tried that pile up no residue, but that gain fades. Over the last 20 of 200 more cycles the mean growth is 0.0011 with that haste, and 0.0077 without. No other step was followed so long."}}, "rev-vdW-DF2, if every adsorbate crowds every other": {"50 to 550 °C": "no growth of ZrSi2", "575 °C": "etching", "600 to 625 °C": "no growth of ZrSi2; a dose converts or removes nearly all of the main solid within reach, so the amounts may depend on that assumed depth", "650 °C": "self-limited growth; a dose converts or removes nearly all of the main solid within reach, so the amounts may depend on that assumed depth"}, "rev-vdW-DF2, if a metal atom can join or leave the film with one halogen, as at a kink": {"50 to 550 °C": "no growth of ZrSi2", "575 to 650 °C": "self-limited growth; a dose converts or removes nearly all of the main solid within reach, so the amounts may depend on that assumed depth"}}, "one_simulated_cycle": {"about": "Cycle 8 of rev-vdW-DF2's simulation at 575 °C, on each nm². Only the largest amounts are given.", "doses": [{"dose": "ZrI4", "gases_given_off_less_taken_up": {"ZrI4(g)": -1.8, "I(g)": 1.6, "SiI2(g)": 1.3, "I2(g)": 0.4, "ZrI3(g)": 0.011}, "left_after_its_purge": {"Si*": 6.6, "I*": 2.2}, "change_in_solids": {"ZrSi(s)": 4.9, "ZrSi2(s)": -3.1}}, {"dose": "SiCl4", "gases_given_off_less_taken_up": {"SiCl4(g)": -1.6, "ZrCl4(g)": 1.6, "I(g)": 0.043, "SiCl2(g)": 0.008}, "left_after_its_purge": {"Si*": 6.6, "I*": 2.2}, "change_in_solids": {"ZrSi(s)": -4.8, "ZrSi2(s)": 3.2}}, {"dose": "H2", "gases_given_off_less_taken_up": {"HI(g)": 2.1, "H2(g)": -1.0}, "left_after_its_purge": {"Si*": 6.6, "I*": 0.074}, "change_in_solids": {}}]}, "simulated_window_up_to_400_°C": {"rev-vdW-DF2": "none", "r²SCAN+rVV10": "none", "optB88-vdW": "none", "RPBE": "none", "agreement": "No functional has one.", "rev-vdW-DF2, if every adsorbate crowds every other": "none", "rev-vdW-DF2, if a metal atom can join or leave the film with one halogen, as at a kink": "none"}}